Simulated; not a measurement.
{"formula": "LaY3N4", "space_group": "P2/c", "property": "Bader charges", "method": {"name": "r²SCAN, with Bader's analysis of the density", "program": "our DFT code", "known_error": "In our tests on over 100 crystals, our DFT code's and VASP's mean charges of an element differed by 0.01 e in the median, and by about 0.3 e at most, in perchlorates, where our DFT code's match a calculation with all the electrons."}, "notes": ["A Bader charge is not an oxidation state: in a salt it's usually smaller, and in an alloy it also counts how the atoms share the space.", "Our own script averages the atoms' charges, and gives any maximum of the density on a bond between two like atoms of a non-metal or metalloid to those atoms."], "structure": {"cell": {"a": 6.129, "b": 7.083, "c": 6.119, "beta": 109.52}, "sites": [["La", "2e", 0, 0.1265, 0.25], ["Y", "2e", 0, 0.6212, 0.25], ["Y", "2f", 0.5, 0.3769, 0.25], ["Y", "2f", 0.5, 0.8692, 0.25], ["N", "4g", 0.2522, 0.3808, 0.5077], ["N", "4g", 0.2628, 0.1343, 0.9966]], "relaxed_in": "r²SCAN", "starting_structure": "a calculated one from the Alexandria database"}, "values": {"mean_charges_e": {"La": 1.78, "Y": 1.98, "N": -1.93}, "mean_basin_volumes_Å3": {"La": 18.6, "Y": 13.4, "N": 16.6}}, "ground_state": {"method": "r²SCAN", "program": "our DFT code", "energy_above_hull_meV_per_atom": 44, "magnetic_order": "none"}, "notes_on_the_results": {"notes": ["The remaining notes are on the crystal's structure and ground state.", "At its size, the gap in r²SCAN is typically 20 to 40% too narrow, by our tests, and can be under half the real one."]}, "run_times": {"this_property": ["Our DFT code, r²SCAN single point with Bader charges (16 atoms, 144 k-points): 10 s on 16 vCPUs (AMD EPYC)."]}}